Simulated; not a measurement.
{"formula": "Li2MgSiO4", "space_group": "P2_1/c", "property": "Seebeck coefficient against doping and temperature", "of": {"carriers": "electrons"}, "method": {"name": "Boltzmann equation at a constant relaxation time, on HSE06's bands with spin–orbit coupling, as our own script fitted them to its levels and r²SCAN's", "program": "The DFT code and BoltzTraP2 26.3.1", "known_error": "In our only tests with gaps over 1 eV in r²SCAN, on three oxides and TiCoSb, whose gaps reach 2.2 eV, it fell short of all 14 measured coefficients, typically by a third. Our checks add no k-points between the lines that a note describes, so a value can occasionally be off by several times what they show, above all where many bands cross near an edge, as in a supercell."}, "notes": ["Each mass is that of one parabolic band with as many electrons and the same conductivity or Seebeck coefficient.", "The values without an axis are for grains of all orientations side by side. In so low a symmetry the axes are the conductivity's principal ones, which are found anew at each doping and temperature.", "While one sign of carrier conducts, the coefficient depends on how the relaxation time changes with energy, and not on its length. The second set of values has scattering in proportion to the density of states, which in doped crystals missed measurements by more, nearly always falling short, and sometimes had the wrong sign.", "The highest power factor is sought among the dopings of 10¹⁷ to 10²¹ per cm³ that give the coefficient the carriers' own sign, and leave the Fermi level within 0.5 eV of the gap.", "Doping only moves the Fermi level in the static crystal's bands, which is crude at 10²¹ per cm³. Phonon drag and polarons are left out, and whether the crystal can be so doped or so heated isn't calculated.", "The remaining notes are on the crystal's structure and ground state.", "The gap in r²SCAN is typically 20 to 30% too narrow, by our tests."], "structure": {"cell": {"a": 4.982, "b": 10.675, "c": 7.974, "beta": 128.15}, "sites": [["Li", "4e", 0.0343, 0.0742, 0.2373], ["Li", "4e", 0.1884, 0.1621, 0.9969], ["Mg", "4e", 0.3089, 0.6652, 0.0005], ["Si", "4e", 0.4357, 0.0866, 0.749], ["O", "4e", 0.1054, 0.0902, 0.7473], ["O", "4e", 0.2455, 0.6605, 0.5391], ["O", "4e", 0.329, 0.1593, 0.5336], ["O", "4e", 0.4566, 0.0579, 0.2489]], "relaxed_in": "r²SCAN", "starting_structure": "a measured one from the Crystallography Open Database"}, "values": {"net_doping_per_cm3": [1e+18, 1e+19, 1e+20, 1e+21], "seebeck_coefficient_microvolt_per_K": {"300 K": [-407, -216, -70, null], "600 K": [-497, -301, -126, null], "900 K": [-550, -353, -169, null]}, "seebeck_coefficient_with_scattering_by_density_of_states_microvolt_per_K": {"300 K": [-362, -175, -46, null], "600 K": [-450, -256, -90, null], "900 K": [-501, -305, -126, null]}, "seebeck_coefficient_by_axis_microvolt_per_K": {"best conducting": {"300 K": [null, null, -70, null], "600 K": [-497, -301, -126, null], "900 K": [-550, -354, -169, null]}, "second": {"300 K": [-407, -216, -70, null], "600 K": [-497, -301, -126, null], "900 K": [-550, -353, -169, null]}, "third": {"300 K": [-406, -215, -69, null], "600 K": [-496, -301, -126, null], "900 K": [-550, -353, -168, null]}}, "conductivity_over_relaxation_time_1e18_per_ohm_m_s": {"300 K": [0.055, 0.54, 5.2, null], "600 K": [0.053, 0.53, 5.2, null], "900 K": [0.052, 0.52, 5.1, null]}, "conductivity_over_relaxation_time_by_axis_1e18_per_ohm_m_s": {"best conducting": {"300 K": [null, null, 5.4, null], "600 K": [0.055, 0.55, 5.4, null], "900 K": [0.054, 0.54, 5.3, null]}, "second": {"300 K": [0.054, 0.54, 5.2, null], "600 K": [0.053, 0.53, 5.1, null], "900 K": [0.052, 0.51, 5.0, null]}, "third": {"300 K": [0.053, 0.53, 5.1, null], "600 K": [0.052, 0.52, 5.0, null], "900 K": [0.051, 0.5, 4.9, null]}}, "fermi_level_above_the_conduction_band_bottom_eV": {"300 K": [-0.06, 0.01, 0.15, null], "600 K": [-0.17, -0.04, 0.13, null], "900 K": [-0.3, -0.12, 0.11, null]}, "conductivity_mass_in_electron_masses": {"300 K": [0.52, 0.52, 0.54, null], "600 K": [0.53, 0.53, 0.54, null], "900 K": [0.54, 0.54, 0.56, null]}, "seebeck_mass_in_electron_masses": {"300 K": [0.51, 0.51, 0.52, null], "600 K": [0.51, 0.51, 0.52, null], "900 K": [0.52, 0.52, 0.52, null]}, "highest_power_factor_over_relaxation_time_1e10_W_per_m_K2_s": {"300 K": 3.0, "600 K": 8.3, "900 K": 15}, "doping_at_that_power_factor_per_cm3": {"300 K": 3e+19, "600 K": 9e+19, "900 K": 2e+20}, "seebeck_coefficient_at_that_power_factor_microvolt_per_K": {"300 K": -132, "600 K": -134, "900 K": -135}, "gap_of_these_bands_eV": 6.67}, "ground_state": {"method": "r²SCAN", "program": "dft", "energy_above_hull_meV_per_atom": 0, "magnetic_order": "none"}, "notes_on_the_results": {"notes": ["The bands are r²SCAN's, corrected by a fit to HSE06's own levels at 37 k-points. Near the edges the fit misses a point that is left out of it by about 1 meV, on average.", "The bands have a gap of 6.67 eV, against a gap of 5.58 eV in r²SCAN with spin–orbit coupling.", "Within 0.3 eV of their bottom, the conduction bands have minima at Γ (one valley).", "The sums count the calculated bands' states within 1.2 eV of the band edges, with BoltzTraP2's limit on the Fermi function's argument (fd._FD_XMAX) set to 60. For the second set, our script finds the mean squared velocity at each energy in bins of 0.005 meV, on up to eight randomly shifted k-meshes.", "BoltzTraP2 interpolated the bands from 417 k-points that symmetry leaves distinct, and misses further points near the edges by about 1 meV. The crystal's lattice planes lie up to 10.7 Å apart, so each k-point near a band edge was put on a line of 12 across the zone, at right angles to those planes. As a check, the sums were repeated with lines of half as many, and with a Fourier series that is smoother from one line to the next, each time with other random shifts. That changes the given tables of Seebeck coefficients and conductivities by 5% or less, with a coefficient's size taken as at least 86 μV/K and at most 500. Any that it changes by over 5%, or doesn't give, is null, as is an axis's coefficient wherever its conductivity is. So is any mass or power factor that rests on one, or itself changes by over 10%, or whose best doping isn't settled.", "A Seebeck coefficient is also null where the Fermi level would lie over 0.5 eV beyond the gap, which wasn't calculated."]}, "run_times": {"this_property": ["r²SCAN+SOC single point with band energies, 6 runs (32 atoms, 36 k-points): from 15 s (bands at 7 k-points) to 78 s (bands at 42 k-points) on 16 vCPUs, summing to 3.8 min.", "Gaussian-process model of a hybrid's correction to the bands, 3 runs: 1 to 2 s each on 4 vCPUs (AMD EPYC), summing to 5 s.", "HSE06+SOC single point with band energies, 3 runs (32 atoms, 12 k-points, light settings): from 1.7 min (bands at 9 k-points) to 2.2 min (bands at 12 k-points) on 32 vCPUs (Intel Xeon), summing to 5.8 min.", "r²SCAN+SOC single point with band energies, 3 runs (32 atoms, 36 k-points): from 2.5 min (bands at 84 k-points) to 2.9 min (bands at 85 k-points) on 16 vCPUs (Intel Xeon), summing to 8.2 min.", "BoltzTraP2, band interpolation and Boltzmann transport, 3 runs (32 atoms, 20 bands): from 17 s to 30 s (both of those: 417 irreducible k-points) on 4 vCPUs (AMD EPYC), summing to 67 s.", "BoltzTraP2, band interpolation and search for valleys (32 atoms, 20 bands, 169 irreducible k-points): 4 s on 4 vCPUs (AMD EPYC).", "Together these used 6.3 vCPU-hours."]}}